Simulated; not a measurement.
{"formula": "RhIn", "space_group": "Pm-3m", "property": "a calculation that gave no result", "of": {"calculation": "a core-hole calculation", "settings": {"element": "In", "functional": "hse06"}}, "method": {"name": "a core-hole calculation in HSE06, for the crystal as relaxed in r²SCAN", "program": "dft"}, "structure": {"cell": {"a": 3.204}, "sites": [["Rh", "1a", 0, 0, 0], ["In", "1b", 0.5, 0.5, 0.5]], "relaxed_in": "r²SCAN", "starting_structure": "a measured one from the Crystallography Open Database"}, "ground_state": {"method": "r²SCAN", "program": "dft", "energy_above_hull_meV_per_atom": 0, "magnetic_order": "none"}, "notes_on_the_results": {"notes": ["The DFT code gave no binding energy, since with the hole the supercell's moments or occupations changed by more than it allows for a hole."]}, "run_times": {"this_calculation": ["HSE06 single point (2 atoms, 1,024 k-points): 21 s on 16 vCPUs (Intel Xeon).", "HSE06 ΔSCF core-level binding energy from a ground state and a spin-polarised core-hole run, with its final state rejected (32 atoms, 4×4×4 k-mesh): 2.4 h on 16 vCPUs (AMD EPYC).", "Together these used 39 vCPU-hours."]}}